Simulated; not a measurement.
{"material": "amorphous SiO₂/largely crystalline HfO₂ with an oxide layer of 50% Ga and 50% Yb", "family": "dipole layers between amorphous silica and largely crystalline hafnia", "design": {"dopant": "Ga", "codopant": "Yb", "share": 50}, "added_cations_1e14_per_cm2": {"Ga": 3.63, "Yb": 3.63}, "method": "Learned potentials made this structure. NEP89 quenched the two films, and PET-MAD relaxed them, and then, with every mass set to 25 u, melted the middle of the stack at 5000 K, held it at 3200 K for 4.5 ps, cooled it to 1400 K in 9 ps and then to 100 K, and relaxed it. r²SCAN in VASP at 420 eV (PAW, Γ point, dipole correction) then relaxed it for up to 12 steps, towards 0.12 eV/Å. Atoms tagged 0 stayed where the potentials put them, and those tagged 2 moved as one body. A threshold shift is the vacuum step of a blank, which is the same stack with a layer of HfO₂, less this stack's. The learned potential is poor for open 4f shells, so it melted Lu in place of Yb, and only the DFT relaxation tells the two apart. There Yb is trivalent, with its 4f electrons held in the core, so their levels are left out of the gap. Our DFT code has no PAW file of Eu, Gd or Yb with 4f in the core, so VASP calculated these cells. The undoped ones are our DFT code's.", "check_against_measurements": "This method missed its check: for six elements, differences between mean shifts were 0.32 V off, where 0.25 was allowed and predicting no change gives 0.44. That supports a large change's direction, and not its size. The other quantities are unchecked. No measured shift was compared for Ga. No measured shift was compared for Yb.", "limits": "There is no silicon channel, gate metal or fixed charge, and the layer was put at the interface by hand. The potentials have no explicit long-range electrostatics. PET-MAD's energies favour large dipoles more than r²SCAN's do, so it probably exaggerates differences between layers. The slab's free faces can set its gap. The melt's height is fixed by an assumed volume for each oxide, which the added thickness mostly repeats.", "note": "This is one small glass. Its step scatters from glass to glass by 0.6 to 1.2 V, depending on the layer, so only the mean of many is a prediction. A state's shares are of its weight inside VASP's PAW spheres, and another division would give other shares.", "zero_of_the_shifts": "The blank only adds HfO₂ to HfO₂, which should shift nothing, yet its vacuum step lies 0.26 ± 0.05 V from that of the stack with no layer, for an unknown cause. So the zero of these shifts is unsure by about that much, and those from the blank were mostly more negative than the measured ones.", "threshold_shift_of_all_cells_V": {"mean": 0.029, "standard_error": 0.077, "cells": 128, "mean_from_the_stack_with_no_layer": 0.294}, "r2SCAN": {"vacuum_step_hafnia_less_silica_eV": -1.794, "slab_gap_eV": 4.045, "highest_filled_state_shares": {"O": 0.9, "Si": 0.0, "Hf": 0.09, "Yb": 0.0, "Ga": 0.01}, "lowest_empty_state_shares": {"O": 0.21, "Si": 0.01, "Hf": 0.61, "Yb": 0.06, "Ga": 0.11}, "threshold_shift_V": -0.134, "largest_force_left_eV_per_angstrom": 0.264, "dopants": {"Ga": {"effective_coordination_number": 3.94, "oxygen_bond_angstrom": 1.86, "share_of_its_oxygens_on_Si": 0.5, "share_of_its_oxygens_on_Hf": 0.36}, "Yb": {"effective_coordination_number": 4.74, "oxygen_bond_angstrom": 2.175, "share_of_its_oxygens_on_Si": 0.56, "share_of_its_oxygens_on_Hf": 0.44}}, "Si_O_Si_bridges": 40, "oxygens_on_one_Si": 16, "O_O_bonds": 0}, "structure_from_the_learned_potentials": {"cell_angstrom": [10.5, 10.5, 29.0], "elements": "O O O O Si O O Si Si Si O O Si O O O O Si Si O O O O O Si Si O Si O O O O O Si Si Si O Si Si Si Si O O O O O O Si O O O O O O O O O O Si Si Si O O Si O O Si O O O Si O O O O O Hf O O Hf O O O O Hf O O O O O O O Hf O Hf O Hf O O Hf O O Hf Hf Hf Hf O Hf Hf O O Hf O O Hf O O O O O O Hf Hf O Hf O O O O O Hf Hf Hf O O Hf O Hf O O Hf O O O O Yb Yb O O Ga O O O O Yb O O Ga Ga O Ga O O Yb", "tags": "10110100000110001001000101100101011111111000110110010101111011101001000121111222212212211111221112221112111221121212212121112112121222221221122211111111111111111111", "positions_angstrom": [[2.418, 8.014, 9.513], [8.428, 9.501, 7.509], [1.246, 2.438, 9.686], [8.146, 3.406, 15.251], [6.46, 1.243, 6.032], [8.176, 5.988, 11.116], [7.334, 5.438, 5.749], [0.918, 10.482, 6.546], [5.293, 10.36, 8.277], [8.407, 6.592, 6.208], [3.147, 2.494, 6.115], [7.408, 3.664, 12.506], [7.407, 7.416, 11.222], [2.041, 4.934, 6.086], [6.105, 4.55, 7.999], [6.341, 0.931, 7.625], [5.307, 0.134, 9.888], [0.314, 2.493, 8.359], [7.405, 8.448, 8.204], [1.118, 7.408, 13.066], [0.814, 1.424, 7.269], [8.409, 8.034, 5.377], [5.873, 8.886, 7.816], [4.726, 5.305, 10.123], [0.693, 5.272, 6.953], [8.408, 9.028, 13.808], [5.238, 1.625, 12.218], [3.574, 0.929, 6.161], [9.287, 2.164, 8.752], [7.38, 1.64, 10.574], [3.861, 0.274, 7.636], [9.173, 6.303, 18.246], [2.281, 0.068, 5.648], [1.24, 9.147, 9.32], [9.47, 4.26, 14.722], [1.845, 6.181, 12.342], [1.801, 1.707, 12.223], [1.2, 6.877, 9.623], [8.871, 2.191, 10.337], [8.528, 4.657, 11.96], [2.676, 8.984, 16.24], [7.872, 6.982, 7.7], [10.147, 10.115, 5.598], [5.003, 0.852, 5.362], [8.087, 8.178, 12.493], [0.059, 8.082, 9.783], [0.218, 3.897, 7.618], [5.761, 1.512, 10.652], [4.914, 0.421, 16.31], [9.927, 5.966, 6.182], [1.153, 6.205, 8.181], [5.885, 7.072, 11.649], [7.592, 0.254, 5.372], [9.308, 5.113, 13.344], [3.555, 4.084, 8.126], [9.91, 1.214, 11.129], [3.167, 7.942, 19.977], [9.263, 3.685, 10.879], [1.019, 1.331, 10.871], [6.264, 4.364, 6.367], [4.724, 5.93, 11.63], [1.509, 10.409, 10.269], [1.193, 5.863, 10.853], [4.898, 4.13, 9.04], [1.792, 4.802, 13.159], [6.743, 2.852, 5.918], [3.355, 4.049, 6.5], [5.13, 2.742, 9.811], [0.94, 9.397, 7.75], [4.732, 4.597, 5.812], [8.635, 9.6, 5.9], [7.472, 8.301, 9.851], [4.551, 9.546, 21.822], [2.782, 9.639, 17.799], [2.634, 9.942, 14.929], [5.985, 4.393, 19.932], [9.509, 4.308, 17.905], [7.32, 0.8, 23.582], [2.022, 9.544, 21.616], [0.78, 2.547, 23.204], [7.319, 7.802, 23.594], [7.374, 4.6, 17.696], [7.319, 4.295, 23.588], [4.876, 4.3, 23.631], [4.517, 0.867, 18.296], [4.876, 7.794, 23.633], [4.555, 2.549, 21.817], [8.099, 7.819, 20.103], [8.562, 0.582, 19.84], [10.39, 2.938, 14.296], [3.206, 4.17, 19.877], [3.193, 0.764, 19.924], [6.025, 2.547, 23.211], [9.798, 9.546, 21.825], [4.732, 4.659, 18.326], [5.521, 9.392, 18.377], [7.022, 2.714, 19.51], [4.878, 0.799, 23.633], [7.271, 6.055, 21.633], [6.023, 9.546, 23.214], [1.224, 8.203, 16.197], [0.811, 7.611, 19.043], [9.721, 0.965, 17.926], [0.774, 6.047, 23.207], [1.807, 2.616, 19.39], [1.554, 9.571, 19.495], [0.681, 0.954, 19.538], [3.436, 7.797, 22.102], [6.019, 6.048, 23.214], [8.568, 4.308, 20.022], [0.658, 4.446, 19.286], [8.684, 7.798, 22.115], [3.146, 6.037, 18.075], [7.269, 9.548, 21.629], [7.456, 5.949, 19.473], [4.554, 6.049, 21.814], [10.132, 4.301, 23.635], [0.199, 0.749, 16.002], [2.073, 7.8, 23.58], [6.037, 0.898, 19.684], [9.8, 6.05, 21.821], [1.831, 6.017, 19.566], [7.273, 9.607, 19.539], [2.87, 2.099, 17.7], [3.44, 4.298, 22.099], [5.683, 6.574, 18.665], [4.826, 4.749, 12.711], [2.026, 2.549, 21.616], [8.106, 0.636, 16.606], [2.073, 4.294, 23.573], [4.234, 7.807, 18.257], [3.441, 0.797, 22.099], [8.687, 4.299, 22.114], [10.133, 0.798, 23.633], [9.802, 2.551, 21.821], [0.778, 9.544, 23.206], [10.39, 9.581, 18.219], [8.69, 0.798, 22.111], [2.073, 0.795, 23.57], [5.709, 2.567, 14.75], [9.807, 7.926, 17.28], [2.023, 6.053, 21.62], [10.13, 7.795, 23.638], [7.275, 2.553, 21.627], [4.022, 8.086, 16.274], [0.736, 8.986, 14.221], [4.234, 1.053, 14.421], [0.449, 2.718, 17.58], [3.357, 6.682, 12.007], [6.457, 3.672, 16.168], [8.55, 2.546, 18.222], [2.596, 2.364, 14.802], [5.032, 4.758, 16.413], [7.141, 9.924, 14.29], [8.906, 1.287, 14.764], [9.133, 8.267, 15.127], [10.02, 5.025, 16.025], [1.595, 1.979, 16.272], [5.768, 3.298, 13.062], [7.986, 8.746, 17.718], [1.554, 3.077, 13.408], [9.581, 10.142, 13.496], [5.514, 2.667, 17.997], [6.642, 9.655, 16.317]]}, "structure_after_r2SCAN": {"cell_angstrom": [10.5, 10.5, 29.0], "elements": "O O O O Si O O Si Si Si O O Si O O O O Si Si O O O O O Si Si O Si O O O O O Si Si Si O Si Si Si Si O O O O O O Si O O O O O O O O O O Si Si Si O O Si O O Si O O O Si O O O O O Hf O O Hf O O O O Hf O O O O O O O Hf O Hf O Hf O O Hf O O Hf Hf Hf Hf O Hf Hf O O Hf O O Hf O O O O O O Hf Hf O Hf O O O O O Hf Hf Hf O O Hf O Hf O O Hf O O O O Yb Yb O O Ga O O O O Yb O O Ga Ga O Ga O O Yb", "tags": "10110100000110001001000101100101011111111000110110010101111011101001000121111222212212211111221112221112111221121212212121112112121222221221122211111111111111111111", "positions_angstrom": [[2.45, 8.013, 9.487], [8.428, 9.501, 7.509], [1.285, 2.455, 9.652], [8.392, 3.481, 15.178], [6.46, 1.243, 6.032], [8.152, 5.938, 10.972], [7.334, 5.438, 5.749], [0.918, 10.482, 6.546], [5.293, 10.36, 8.277], [8.407, 6.592, 6.208], [3.147, 2.494, 6.115], [7.504, 3.671, 12.48], [7.439, 7.384, 11.151], [2.041, 4.934, 6.086], [6.105, 4.55, 7.999], [6.341, 0.931, 7.625], [5.321, 0.13, 9.886], [0.314, 2.493, 8.359], [7.405, 8.448, 8.204], [1.158, 7.528, 12.978], [0.814, 1.424, 7.269], [8.409, 8.034, 5.377], [5.873, 8.886, 7.816], [4.729, 5.308, 10.116], [0.693, 5.272, 6.953], [8.424, 9.023, 13.648], [5.284, 1.633, 12.17], [3.574, 0.929, 6.161], [9.287, 2.164, 8.752], [7.425, 1.613, 10.586], [3.861, 0.274, 7.636], [9.252, 6.242, 18.002], [2.281, 0.068, 5.648], [1.266, 9.143, 9.309], [9.689, 4.338, 14.572], [1.892, 6.264, 12.332], [1.919, 1.742, 12.136], [1.232, 6.877, 9.617], [8.909, 2.182, 10.332], [8.588, 4.677, 11.87], [2.819, 8.915, 15.996], [7.872, 6.982, 7.7], [10.147, 10.115, 5.598], [5.003, 0.852, 5.362], [8.216, 8.076, 12.388], [0.093, 8.081, 9.801], [0.218, 3.897, 7.618], [5.803, 1.508, 10.614], [5.087, 0.351, 16.139], [9.927, 5.966, 6.182], [1.153, 6.205, 8.181], [5.925, 7.076, 11.624], [7.592, 0.254, 5.372], [9.403, 5.182, 13.212], [3.555, 4.084, 8.126], [9.978, 1.24, 11.129], [3.283, 7.859, 19.72], [9.324, 3.682, 10.825], [1.084, 1.348, 10.828], [6.264, 4.364, 6.367], [4.754, 5.95, 11.612], [1.544, 10.41, 10.25], [1.256, 5.868, 10.854], [4.898, 4.13, 9.04], [1.863, 4.911, 13.205], [6.743, 2.852, 5.918], [3.355, 4.049, 6.5], [5.176, 2.745, 9.795], [0.94, 9.397, 7.75], [4.732, 4.597, 5.812], [8.635, 9.6, 5.9], [7.483, 8.327, 9.833], [4.679, 9.472, 21.549], [2.937, 9.561, 17.559], [2.799, 9.931, 14.73], [6.089, 4.355, 19.688], [9.624, 4.248, 17.669], [7.448, 0.726, 23.309], [2.15, 9.47, 21.343], [0.908, 2.473, 22.931], [7.448, 7.728, 23.321], [7.484, 4.517, 17.508], [7.448, 4.221, 23.315], [5.005, 4.226, 23.358], [4.664, 0.802, 18.069], [5.004, 7.72, 23.36], [4.684, 2.475, 21.544], [8.221, 7.745, 19.859], [8.741, 0.466, 19.582], [10.569, 2.994, 14.129], [3.316, 4.106, 19.626], [3.332, 0.658, 19.678], [6.153, 2.473, 22.938], [9.926, 9.472, 21.552], [4.85, 4.615, 18.072], [5.662, 9.303, 18.168], [7.132, 2.691, 19.255], [5.006, 0.725, 23.36], [7.399, 5.981, 21.36], [6.152, 9.472, 22.941], [1.347, 8.185, 15.952], [0.925, 7.539, 18.767], [9.839, 0.892, 17.672], [0.903, 5.973, 22.934], [1.917, 2.569, 19.136], [1.704, 9.538, 19.232], [0.828, 0.91, 19.283], [3.565, 7.723, 21.829], [6.148, 5.974, 22.941], [8.686, 4.26, 19.768], [0.786, 4.387, 19.002], [8.812, 7.724, 21.842], [3.282, 5.982, 17.838], [7.398, 9.474, 21.356], [7.566, 5.902, 19.225], [4.682, 5.975, 21.541], [10.26, 4.227, 23.362], [0.342, 0.688, 15.674], [2.201, 7.726, 23.307], [6.214, 0.842, 19.403], [9.928, 5.976, 21.548], [1.955, 5.961, 19.302], [7.412, 9.539, 19.301], [2.989, 2.012, 17.484], [3.568, 4.224, 21.826], [5.82, 6.517, 18.382], [4.871, 4.753, 12.682], [2.155, 2.475, 21.343], [8.27, 0.605, 16.32], [2.201, 4.22, 23.3], [4.363, 7.747, 18.015], [3.57, 0.723, 21.826], [8.816, 4.225, 21.841], [10.261, 0.724, 23.36], [9.931, 2.477, 21.548], [0.906, 9.47, 22.933], [10.607, 9.551, 17.921], [8.818, 0.724, 21.838], [2.201, 0.721, 23.297], [5.959, 2.474, 14.633], [9.98, 7.856, 17.077], [2.152, 5.979, 21.347], [10.259, 7.721, 23.365], [7.403, 2.479, 21.354], [4.155, 8.007, 16.037], [0.774, 9.158, 14.09], [4.452, 0.943, 14.233], [0.548, 2.637, 17.304], [3.412, 6.735, 11.996], [6.618, 3.663, 15.978], [8.693, 2.476, 18.026], [2.832, 2.327, 14.629], [5.16, 4.731, 16.165], [7.058, 9.804, 14.048], [9.028, 1.389, 14.525], [9.169, 8.328, 14.993], [10.255, 5.108, 15.866], [1.744, 1.894, 16.033], [5.847, 3.314, 12.997], [8.194, 8.756, 17.538], [1.782, 3.146, 13.304], [9.54, 10.179, 13.32], [5.608, 2.628, 17.789], [6.822, 9.594, 16.112]]}, "run_times": ["melt and quench of 2 cells with the learned potential PET-MAD, 64 runs (164 atoms): 2,583 to 5,877 s each on 4 vCPUs (AMD EPYC, Intel Xeon).", "r²SCAN relaxation in VASP, 128 runs (164 atoms): 961 to 6,635 s each on 16 vCPUs (AMD EPYC, Intel Xeon).", "HSE06 single point in VASP, 4 runs (164 atoms): 1,147 to 1,885 s each on 16 vCPUs (AMD EPYC, Intel Xeon)."]}